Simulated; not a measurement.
{"formula": "Lu2Ge2O7", "space_group": "P-1", "property": "point defect", "of": {"defect": "Co on Lu's site", "site": ["Lu", "2i", 0.2313, 0.4462, 0.2434]}, "method": {"name": "HSE06 supercell at one k-point, with the atoms held where r²SCAN left them after a search in PBEsol, and corrected for its size", "program": "VASP 6.6.1, with our DFT code for the band gap and the permittivities, and pydefect 0.10.1 for the correction", "known_error": "Twelve levels of V to Ni in five semiconductors, none an oxide or halide, lay 0.2 eV too near the valence band on average and up to 0.75."}, "notes": ["An electron that might trap itself beside it wasn't sought.", "The remaining notes are on the crystal's structure and ground state.", "The gap in r²SCAN is typically 20 to 30% too narrow, by our tests."], "caution": "Some of these results are doubtful; see the notes after them.", "values": {"stable_charges": null, "transition_levels": null}, "structure": {"cell": {"a": 6.583, "b": 6.795, "c": 6.824, "alpha": 83.87, "beta": 63.16, "gamma": 82.19}, "sites": [["Lu", "2i", 0.2313, 0.4462, 0.2434], ["Lu", "2i", 0.2447, 0.8444, 0.8366], ["Ge", "2i", 0.2302, 0.9387, 0.3514], ["Ge", "2i", 0.298, 0.3336, 0.7299], ["O", "2i", 0.0385, 0.9008, 0.6403], ["O", "2i", 0.1369, 0.1613, 0.9271], ["O", "2i", 0.1435, 0.4632, 0.5959], ["O", "2i", 0.2555, 0.7657, 0.1692], ["O", "2i", 0.3516, 0.5114, 0.87], ["O", "2i", 0.3921, 0.1442, 0.2453], ["O", "2i", 0.4481, 0.7937, 0.4518]], "relaxed_in": "r²SCAN", "starting_structure": "a calculated one from the Open Quantum Materials Database"}, "ground_state": {"method": "r²SCAN", "program": "our DFT code", "energy_above_hull_meV_per_atom": 46, "magnetic_order": "none"}, "notes_on_the_results": {"notes": ["Charges from +2 to −2 were calculated, in a supercell of 88 atoms whose images lie 9.9 Å apart. There, at one mean-value k-point, away from Γ, VASP relaxed 30 defect structures with PBEsol, and then, with r²SCAN, the best at each charge that the defect held. A relaxation stops, often at its first step in the second functional, once it is predicted to gain under 4 meV more in the first or 8 meV in the second, and that gain is counted. One that runs out of steps may have up to 50 meV left. The size correction (after Kumagai and Oba) uses a static permittivity of 11.0 to 14.9 by axis. Of two sites it is on the one that is lowest at a charge of 0, by 0.13 eV in PBEsol. Its other charges were started only there, and on another site its levels may differ.", "VASP then ran HSE06 on six of the defect's structures and on the perfect cell, with the atoms held. Those are the states that were stable in r²SCAN or might become so, with any other spin that lay lowest in PBEsol but that neither of the two could hold, and the hybrid hasn't tested any other charge. The valence-band top is the perfect cell's highest level, moved by r²SCAN's step from its k-point to the true top, and the gap of 5.3 eV is HSE06's by our DFT code.", "Its levels in HSE06 aren't settled, since not every run finished soundly.", "Counting from the valence-band top, the study from r²SCAN's energies, in the same gap, has (+1/0) at 0.57 eV; (0/−1) at 2.23 eV; (−1/−2) at 5.17 eV.", "These further numbers aren't settled. By HSE06's own states, at +1, 0, −1 and −2, (0/−1) lies 1.73 eV above the valence-band top.", "The remaining notes are on the crystal's structure and ground state.", "The crystal's relaxation began in space group P1 with 22 atoms in the primitive cell, and ended within 0.03 Å of the higher symmetry of space group P-1.", "The crystal lies 46 meV per atom above another structure of this formula, one built by analogy with a form of Ho₂Ge₂O₇, in space group Fd-3m.", "Another structure of this formula, a measured one (COD 1563634) in space group P4_12_12, lies 28 meV per atom below the crystal."]}, "run_times": {"this_property": ["Our DFT code, r²SCAN single point (22 atoms, 36 k-points): 20 s on 4 vCPUs (AMD EPYC).", "Our DFT code, r²SCAN single point (22 atoms, 180 k-points): 25 s on 16 vCPUs (AMD EPYC).", "Our DFT code, HSE06 single point with band energies (22 atoms, 3×3×3 k-mesh, bands at 1 k-point): 1.9 min on 16 vCPUs (AMD EPYC).", "Our DFT code, r²SCAN single point with band energies (22 atoms, 80 k-points, bands at 4 k-points): 16 s on 16 vCPUs (AMD EPYC).", "Our DFT code, r²SCAN DFPT Γ-point phonons, permittivity and Born charges with their ground state (22 atoms, 36 k-points, further k-points of its own for the field's response): 54 s on 16 vCPUs (AMD EPYC).", "pydefect, finite-size charge corrections, 33 runs: 1 to 3 s each on 4 vCPUs, summing to 65 s.", "Its runs, timed or not, include those on the perfect crystal, and the semilocal search for the defect's structures."]}}